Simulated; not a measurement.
{"formula": "CsCdCo2Cl8", "space_group": "P-1", "property": "band gap", "method": {"name": "HSE06, without phonons or spin–orbit coupling", "program": "dft", "known_error": "In our tests on 44 magnetic insulators of 3d metals, HSE06 missed the measured gap, mostly an edge of absorption, by 0.7 eV on average, and was usually too wide."}, "notes": ["Whether the gap is direct is judged in the zone of the magnetic cell, which is twice as large as the crystal's primitive cell and folds its bands.", "HSE06 can hold up moments and open a false gap in a compound that is really a metal, as many with one d electron or a mixed valence are.", "The remaining notes are on the crystal's structure and ground state.", "r²SCAN+U+rVV10 can choose the wrong magnetic order, or give one to a crystal that really has none."], "caution": "The crystal's structure or ground state is in some doubt; see the notes after the results.", "structure": {"cell": {"a": 6.335, "b": 6.343, "c": 9.671, "alpha": 71.46, "beta": 71.5, "gamma": 60.17}, "sites": [["Cs", "1a", 0, 0, 0], ["Cd", "1h", 0.5, 0.5, 0.5], ["Co", "2i", 0.2421, 0.25, 0.257], ["Cl", "2i", 0.1144, 0.4344, 0.6664], ["Cl", "2i", 0.2135, 0.8912, 0.3317], ["Cl", "2i", 0.3108, 0.3418, 0.012], ["Cl", "2i", 0.4361, 0.7866, 0.6699]], "relaxed_in": "r²SCAN+U+rVV10 (U = 2.3 eV on Co)", "starting_structure": "a calculated one from the Alexandria database"}, "values": {"band_gap_eV": 0.21, "gap_type": "indirect", "least_direct_gap_eV": 0.26, "sizes_of_the_largest_moments_within_atomic_spheres_μB": {"Co": 2.74, "Cl": 0.18}}, "ground_state": {"method": "r²SCAN+U+rVV10", "program": "dft", "energy_above_hull_meV_per_atom": 78, "band_gap_eV": 0.08, "magnetic_order": "antiferromagnetic", "kind_of_order_is_decided_in_this_method": false}, "notes_on_the_results": {"notes": ["The remaining notes are on the crystal's structure and ground state.", "The crystal's relaxation began in space group R-3 with 12 atoms in the primitive cell, and didn't keep that symmetry.", "The magnetic order is undecided, since the lowest states are too close to rank with confidence."]}, "run_times": {"this_property": ["HSE06 single point with band energies, 3 runs (24 atoms, 18 k-points, spin-polarised): from 53 s (bands at 6 k-points) to 81 s (bands at 8 k-points) on 32 vCPUs (Intel Xeon), summing to 3.3 min.", "PBEsol+U single point, 2 runs (24 atoms, 6 k-points, spin-polarised): 15 to 20 s each on 4 vCPUs (Intel Xeon).", "PBEsol+U search for the lowest filling of the orbitals (24 atoms, 6 k-points, spin-polarised, light settings): 2.3 min on 4 vCPUs (Intel Xeon).", "Together these used 1.9 vCPU-hours."]}}